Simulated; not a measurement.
{"step": "CCHCHCO* + O* → CCCHCO* + OH*", "face": "Mo(110)", "about": "Part of a network of reactions for the thermal atomic layer deposition of Mo on itself. The slab was cut from the crystal at rev-vdW-DF2's lattice (a = 3.149 Å), and is 6.7 Å thick, with its lowest 50% of atoms held. In rev-vdW-DF2's tests of this slab with Cl, CO and an adatom, a finer k-mesh than the energies' moved an energy of adsorption by up to 0.03 eV (1.5%), a wider cell (where the site was the same) by 0.02 eV (0.8%), and more held layers by 0.02 eV (0.9%), where the percentages are of those energies' mean size. ", "method": "Plane-wave PAW DFT in our DFT code. rev-vdW-DF2 made the structures and vibrations, from starts that learned potentials proposed, and r²SCAN+rVV10, optB88-vdW and RPBE are single points on those structures. optB88-vdW is close kin to rev-vdW-DF2, so their agreement shows little, and RPBE has no dispersion, so it binds large fragments too weakly. A star marks what is adsorbed. Each fragment is alone in its cell on a clean face, where a film that grows is crowded and rough. Energies are electronic, with no zero-point energy unless they say so. The slab is Mo64, with its lowest 32 atoms held, in a cell of 1.12 nm² by 22.5 Å, with a dipole correction. Its k-mesh is 2×2 shifted for structures and 3×3 for energies, which are extrapolated from a Gaussian smearing of 0.2 eV. Each energy had a search for lower electronic states. rev-vdW-DF2's also tested for a magnet, and the other methods have spin only where it found one. Wavenumbers are with the slab held still, so by the reduced mass the stretch of a bond to one of its atoms is too low, by up to about half where that atom is much the lighter. Reactants and products are each at their lowest found, and apart, from runs that aren't among those timed here. Atoms count as bonded within 1.22 times the sum of their covalent radii plus 0.1 Å, and hollows of different stacking aren't told apart.", "search": "The learned potential PET-MAD began 18 scans and 40 guesses with the bonds half made, and refined the lowest, which it also tried at 24 other places. Another learned potential climbed from 32 copies of the lowest tops. DFT tried 4 of the lowest paths, and a lower one may exist. Moves between sites and conformers are taken to be faster than the step. One calculator jumped between all these structures, which is the likely cause of any warning on its trajectory's energy.", "known_errors": ["Against 15 barriers of small molecules on Ru, Rh, Ir and NiAl, derived from measurements (three are those of functionals that match molecular beams, one of them RPBE), the mean absolute error was 0.41 eV (46% of the mean size) in rev-vdW-DF2, 0.50 (55%) in r²SCAN+rVV10, 0.35 (39%) in optB88-vdW and 0.16 (18%) in RPBE. On average rev-vdW-DF2 put the 7 from the gas 0.56 eV (77%) too low, the 5 splittings on the surface 0.29 eV (31%) too low and the 3 recombinations 0.28 eV (22%) too high. In rev-vdW-DF2, 29 differences between them of over 0.2 eV (0.87 on average) were 58% off, and 86% had the right sign. So rev-vdW-DF2 missed our pass mark (0.2 eV and 25%, with differences under 50% off and 85% right in sign). RPBE met it. Trends between faces are barely tested. No measured case had a halogen, a precursor or a large ligand, or was on Mo or a silicide.", "A random 162 steps were searched again on PET-MAD alone, about three times as hard and from another seed. In rev-vdW-DF2 its top was over 0.1 eV lower (about 14% of a typical barrier) in 24, and that much higher in 11. Only 10 of the lower ones were converged saddles that lead to the products, and those were at most 0.5 eV lower.", "As a test of the program alone, VASP made r²SCAN+rVV10 single points on the same structures for 1099 steps of smaller fragments without spin. Its barriers differed from our DFT code's by a mean 0.004 eV (0.6% of their mean size), and by at most 0.03."], "outcome": "The top is a saddle that was converged on DFT's forces, with a negative curvature along its mode. DFT relaxations from its two sides gave the structures before and after it. Those could stop at 0.05 eV/Å, so either may be a shelf and no true minimum.", "top_above_the_reactants_eV": {"rev-vdW-DF2": 2.04, "r²SCAN+rVV10": 2.11, "optB88-vdW": 2.08, "RPBE": 2.14, "range": "0.10 eV, 5% of their mean size (0.07 eV without RPBE)"}, "reaction_energy_eV": {"rev-vdW-DF2": 1.18, "r²SCAN+rVV10": 1.18, "optB88-vdW": 1.25, "RPBE": 1.2, "range": "0.07 eV, 6% of their mean size (0.07 eV without RPBE)", "signs": "agree"}, "rates": {"about": "By transition-state theory, at kT/h over the highest in free energy of the top and the two sides, with no tunnelling, diffusion or count of equivalent paths. Where two fragments meet, a constant is per site, and is to be multiplied by both coverages. The adsorbate's atoms vibrate harmonically on a rigid slab, with imaginary modes and those under 50 cm⁻¹ raised to that, which understates the entropy of what is loosely bound.", "°C": [200, 300, 400], "forward": {"rev-vdW-DF2_zero_point_change_to_the_top_eV": -0.14, "rev-vdW-DF2_prefactor_over_the_top_at_300_°C_per_s": "1.1e+13", "log10_rate_constant_per_s": {"rev-vdW-DF2": [-7.3, -3.7, -1.2], "r²SCAN+rVV10": [-8.1, -4.3, -1.7], "optB88-vdW": [-7.7, -4.0, -1.4], "RPBE": [-8.3, -4.6, -1.9], "range": [1.0, 0.9, 0.7], "range_without_RPBE": [0.8, 0.6, 0.5]}}, "backward": {"rev-vdW-DF2_zero_point_change_to_the_top_eV": -0.09, "rev-vdW-DF2_prefactor_over_the_top_at_300_°C_per_s": "4.4e+12", "log10_rate_constant_per_s": {"rev-vdW-DF2": [4.4, 5.8, 6.8], "r²SCAN+rVV10": [3.7, 5.2, 6.3], "optB88-vdW": [4.7, 6.1, 7.1], "RPBE": [3.6, 5.2, 6.3], "range": [1.1, 0.9, 0.8], "range_without_RPBE": [1.0, 0.9, 0.8]}}}, "in_rev-vdW-DF2": {"apart": {"CCHCHCO*": "C to 4 Mo; C to 1 Mo (×2); C to 3 Mo; O to 2 Mo", "O*": "O to 3 Mo", "CCCHCO*": "C to 3 Mo (×3); C to 1 Mo; O to 2 Mo", "OH*": "O to 3 Mo"}, "along_the_path": {"before": {"eV_against_the_top_on_the_structures_mesh": -2.07, "parting_C2–H3_Å": 1.09, "forming_H3–O8_Å": 2.68, "bonded": "C to 4 Mo; C to 1 Mo (×2); C to 3 Mo; O to 2 Mo; O to 3 Mo"}, "top": {"eV_against_the_top_on_the_structures_mesh": 0.0, "parting_C2–H3_Å": 1.78, "forming_H3–O8_Å": 1.07, "bonded": "C to 3 Mo (×2); C to 1 Mo (×2); O to 2 Mo; O to 3 Mo"}, "after": {"eV_against_the_top_on_the_structures_mesh": -0.2, "parting_C2–H3_Å": 3.12, "forming_H3–O8_Å": 0.97, "bonded": "C to 3 Mo (×2); C to 1 Mo (×2); O to 2 Mo; O to 3 Mo"}}, "at_the_top": {"bonds_to_the_slab_Å": {"C1–Mo(s)": [2.04, 2.25, 2.26], "C2–Mo(s)": [2.31], "C4–Mo(s)": [2.39], "C6–Mo(s)": [2.12, 2.38, 2.47], "O7–Mo(s)": [2.11, 2.21], "O8–Mo(s)": [2.15, 2.16, 2.2]}, "own_bonds_Å": {"C1–C2": 1.37, "C2–C4": 1.41, "C4–H5": 1.1, "C4–C6": 1.45, "C6–O7": 1.4, "H3–O8": 1.07}, "bader_charge_e": -2.79, "bader_charges_e": {"C1": -0.79, "C2": -0.28, "H3": 0.55, "C4": -0.09, "H5": 0.06, "C6": 0.01, "O7": -1.07, "O8": -1.19}, "work_function_eV": {"clean": 4.84, "with_it": 4.86}, "d_band_centre_of_the_bonded_atoms_when_clean_eV": -0.21, "largest_move_of_a_slab_atom_Å": 0.21, "wavenumbers_cm-1": "388i 174 245 250 271 293 358 379 388 422 445 469 535 548 716 850 972 991 1078 1101 1259 1373 1950 3035", "structure_Å": "C1 0.00 0.00 1.40; C2 0.66 0.82 2.27; H3 -0.43 2.22 2.15; C4 2.07 0.74 2.43; H5 2.62 1.41 3.09; C6 2.82 -0.18 1.61; O7 4.21 -0.11 1.69; O8 -0.95 2.78 1.41; Mo(s) 1.50 1.12 0.14; Mo(s) -0.48 -1.46 0.06; Mo(s) -1.41 1.12 0.04; Mo(s) 2.18 -1.52 0.08; Mo(s) 4.15 1.20 0.04; Mo(s) 5.03 -1.43 0.12; Mo(s) 0.47 3.66 0.06; Mo(s) -2.35 3.74 0.08"}}, "run_times": ["a search for a fragment's poses with the learned potential PET-MAD (71 atoms): 295 s on 16 vCPUs (AMD EPYC).", "a search for a step's saddles with the learned potential PET-MAD (72 atoms): 973 s on 16 vCPUs (AMD EPYC).", "rev-vdW-DF2 search for a saddle and its ends in our DFT code, with the learned potential PET-MAD choosing the steps, 2 runs (72 atoms): 475 to 978 s each on 16 vCPUs (AMD EPYC).", "rev-vdW-DF2 relaxation of a slab in our DFT code (64 atoms): 29 s on 16 vCPUs (AMD EPYC).", "rev-vdW-DF2 single point on a slab in our DFT code, with a search for lower electronic states, 3 runs (64 to 72 atoms): 19 to 397 s each on 16 vCPUs (AMD EPYC).", "r²SCAN+rVV10 single point on a slab in our DFT code, with a search for lower electronic states, 2 runs (64 to 72 atoms): 123 to 177 s each on 16 vCPUs (AMD EPYC).", "optB88-vdW single point on a slab in our DFT code, with a search for lower electronic states, 2 runs (64 to 72 atoms): 37 to 78 s each on 16 vCPUs (AMD EPYC).", "RPBE single point on a slab in our DFT code, with a search for lower electronic states, 2 runs (64 to 72 atoms): 32 to 84 s each on 16 vCPUs (AMD EPYC).", "searches for saddles and their ends with a learned potential, and not DFT (72 atoms): 16 s on one shared H100.", "rev-vdW-DF2 force constants of an adsorbate by finite differences in our DFT code, 2 runs (72 atoms): 301 to 477 s each on 16 vCPUs (AMD EPYC)."]}